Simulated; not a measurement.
{"formula": "Zr3Cu2", "space_group": "P4/mmm", "property": "a calculation that gave no result", "of": {"calculation": "magnetocrystalline anisotropy", "settings": {"functional": "r2SCAN", "self-consistent": false}}, "method": {"name": "magnetocrystalline anisotropy, for the crystal as relaxed in r²SCAN", "program": "dft"}, "notes": ["The remaining notes are on the crystal's structure and ground state.", "r²SCAN can give a metal moments that are too large, or that the real one lacks, and can choose the wrong order."], "caution": "The crystal's structure or ground state is in some doubt; see the notes after the results.", "structure": {"cell": {"a": 3.253, "c": 17.517}, "sites": [["Zr", "1a", 0, 0, 0], ["Zr", "1d", 0.5, 0.5, 0.5], ["Zr", "2g", 0, 0, 0.1861], ["Zr", "2g", 0, 0, 0.375], ["Cu", "2h", 0.5, 0.5, 0.0916], ["Cu", "2h", 0.5, 0.5, 0.2817]], "relaxed_in": "r²SCAN", "starting_structure": "a calculated one from the Alexandria database"}, "ground_state": {"method": "r²SCAN", "program": "dft", "energy_above_hull_meV_per_atom": 49, "magnetic_order": "ferromagnetic", "kind_of_order_is_decided_in_this_method": false}, "notes_on_the_results": {"notes": ["The anisotropy is not settled, since the spins' response to spin–orbit coupling could not be solved.", "The remaining notes are on the crystal's structure and ground state.", "The magnetic order is undecided, since the lowest states are too close to rank with confidence."]}, "run_times": {"this_calculation": ["r²SCAN single point with force-theorem magnetic anisotropy, stopped by an error (10 atoms, 288 k-points, spin-polarised): 34 s on 16 vCPUs (Intel Xeon)."]}}